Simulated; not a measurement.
{"formula": "Y3Rh5Si2", "space_group": "P4/mbm", "property": "Bader charges", "method": {"name": "r²SCAN, with Bader's analysis of the density", "program": "our DFT code", "known_error": "In our tests on over 100 crystals, our DFT code's and VASP's mean charges of an element differed by 0.01 e in the median, and by about 0.3 e at most, in perchlorates, where our DFT code's match a calculation with all the electrons."}, "notes": ["Sites are numbered by element in the order of the structure's list, and are given only where an element's atoms differ by 0.05 e or more.", "A Bader charge is not an oxidation state: in a salt it's usually smaller, and in an alloy it also counts how the atoms share the space.", "Our own script averages the atoms' charges, and gives any maximum of the density on a bond between two like atoms of a non-metal or metalloid to those atoms.", "Electrons between the atoms, as in an electride, count as an atom's unless the density has a maximum there."], "values": {"mean_charges_e": {"Y": 1.7, "Rh": -1.25, "Si": 0.58}, "charges_of_unlike_sites_e": {"Y1": 1.62, "Y2": 1.75, "Rh1": -1.0, "Rh2": -1.32}, "mean_basin_volumes_Å3": {"Y": 14.5, "Rh": 21.7, "Si": 11.2}}, "structure": {"cell": {"a": 9.966, "c": 3.508}, "sites": [["Y", "2a", 0, 0, 0], ["Y", "4g", 0.1744, 0.6744, 0], ["Rh", "2c", 0, 0.5, 0.5], ["Rh", "8j", 0.0705, 0.2242, 0.5], ["Si", "4g", 0.3783, 0.8783, 0]], "relaxed_in": "r²SCAN", "starting_structure": "a calculated one from the Alexandria database"}, "ground_state": {"method": "r²SCAN", "program": "our DFT code", "energy_above_hull_meV_per_atom": 17, "magnetic_order": "none"}, "run_times": {"this_property": ["Our DFT code, r²SCAN single point with Bader charges (20 atoms, 252 k-points): 24 s on 16 vCPUs (Intel Xeon)."]}}